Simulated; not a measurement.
{"formula": "C16H14K2N6O5", "space_group": "C2", "property": "second-order optical susceptibility", "method": {"name": "r²SCAN perturbation theory to third order, for the electrons at low frequency with the ions held, on the structure from r²SCAN+rVV10", "program": "The DFT code, with our own scripts for the figures over directions", "known_error": "In our tests on 17 crystals with gaps over 1.5 eV in r²SCAN, a main entry was typically 15% from the one measured with infrared light and at worst 3 times it, in NaNO₂, and small entries were far rougher."}, "notes": ["The response has local fields but no excitons, and keeps r²SCAN's own gap, which is about 3.3 eV on its k-mesh, though a mesh can miss the band edges.", "d is half of χ⁽²⁾, in Voigt's notation with x along a, y along b and z normal to both. Symmetry, and Kleinman's at low frequency, gives the entries that aren't listed, and all change sign in the inverted crystal.", "A powder's d is Kurtz and Perry's root mean square over orientations, which ignores phase matching. The largest d is a size, without its sign.", "Miller's ratio is the powder's d over the cube of the mean linear susceptibility.", "The groups that contain hydrogen are held in one orientation here. In a real crystal such groups often turn or are disordered, which can average their share of the effect away.", "The remaining notes are on the crystal's structure and ground state.", "The gap in r²SCAN+rVV10 is typically 20 to 30% too narrow, by our tests."], "structure": {"cell": {"a": 11.877, "b": 4.532, "c": 17.212, "beta": 106.69}, "sites": [["K", "4c", 0.1185, -0.0122, 0.9302], ["C", "4c", 0.0072, 0.7116, 0.3872], ["C", "4c", 0.0297, 0.8861, 0.3263], ["C", "4c", 0.0978, 0.5344, 0.4312], ["C", "4c", 0.1403, 0.8798, 0.312], ["C", "4c", 0.1925, 0.9543, 0.1283], ["C", "4c", 0.212, 0.1414, 0.2056], ["C", "4c", 0.2085, 0.5306, 0.4161], ["C", "4c", 0.2326, 0.7027, 0.3564], ["O", "2a", 0, 0.3696, 0], ["O", "4c", 0.1082, 0.7758, 0.1118], ["O", "4c", 0.2365, 0.5003, 0.9119], ["N", "4c", 0.021, 0.1909, 0.228], ["N", "4c", 0.0404, 0.0805, 0.7274], ["N", "4c", 0.1301, 0.0757, 0.2508], ["H", "4c", 0.0485, 0.5034, 0.0409], ["H", "4c", 0.0779, 0.7132, 0.6014], ["H", "4c", 0.0848, 0.3916, 0.4784], ["H", "4c", 0.2024, 0.374, 0.1886], ["H", "4c", 0.1835, 0.1964, 0.6567], ["H", "4c", 0.1987, 0.6042, 0.7557], ["H", "4c", 0.2239, 0.8877, 0.547]], "relaxed_in": "r²SCAN+rVV10", "starting_structure": "a measured one from the Crystallography Open Database"}, "values": {"powder_d_pm_per_V": 0.46, "largest_d_with_pump_and_harmonic_polarised_alike_pm_per_V": 0.73, "light_polarised_for_that_d": "at θ = 90° from z and φ = 43° from x", "d_pm_per_V": {"d16": -0.53, "d22": -0.46, "d23": -0.14, "d14": 0.0}, "refractive_indices_for_light_polarised": {"along b": 1.575, "at θ = 32° from z and φ = 0° from x": 1.621, "at θ = 58° from z and φ = 180° from x": 1.711}, "miller_ratio_pm_per_V": 0.098}, "ground_state": {"method": "r²SCAN+rVV10", "program": "dft", "energy_above_hull_meV_per_atom": 212, "magnetic_order": "none"}, "notes_on_the_results": {"notes": ["The remaining notes are on the crystal's structure and ground state.", "Its volume ends 7% smaller than in the measured structure from which it began. The calculation leaves out thermal and zero-point expansion."]}, "run_times": {"this_property": ["r²SCAN DFPT Raman tensors and χ⁽²⁾ with their ground state (43 atoms, 16 k-points, further k-points of its own for the field's response): 3.1 min on 16 vCPUs (Intel Xeon)."]}}